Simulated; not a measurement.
{"title": "Diffusion of Sb through CuAl₂, by Al vacancies", "series": ["Guests in CuAl₂, on the Al site", "Sb in intermetallic compounds, on a host atom's site"], "method": "Plane-wave PAW DFT in our DFT code, in a neutral periodic cell of the ideal crystal, of fixed size, at 0 K, with no zero-point energy or spin–orbit coupling. The learned potential PET-MAD-S 1.6 proposed starting structures, and gives none of the values. r²SCAN relaxed them with quicker settings: a 2×2×2 k-mesh, a smearing of 0.2 eV, coarser grids, larger cores for a host's late metals, and plane waves that fade out around 390 eV. r²SCAN's energies are single points at those structures, on a 6×6×5 mesh (interpolated from a coarser one) with that cutoff at 450 eV and a search for lower electronic and magnetic states, and are extrapolated from a smearing of 0.1 eV to none. PBEsol, RPBE and optB86b-vdW gave single points on the coarse mesh, with spin only where r²SCAN has moments and with those structures stretched to each one's own lattice, and take r²SCAN's correction for the mesh.", "search": "The potential found 20 forms and tried 80 paths between them. r²SCAN then made 16 relaxations, screened the saddles that could matter by single points, and made 13 climbing-image elastic bands, from bent starts. No saddle's vibrations were calculated. The search allows one vacancy, within 5.6 Å of the guest, and at most one host atom on a wrong site, so it leaves out clusters of vacancies. This is diffusion through the perfect lattice, while in a real film grain boundaries are often much faster.", "definitions": "The migration barrier is the highest saddle of the lowest path found on which the guest can travel without end, over the defect's lowest form. The pair has to travel as a whole, so the vacancy must also get round the guest, or leave it and come back. A binding energy is positive where the two attract. The activation energies are the highest saddle over the lone guest on its site, with and without the cost of making the vacancy, and hold at low temperature while few guests are paired. But where a vacancy costs less than the binding energy, most guests on these sites are paired in equilibrium, so the one with equilibrium vacancies counts from the pair, and equals the migration barrier. Clusters aren't allowed for. A guest that prefers another sort of site has to pay that difference too. A removed host atom goes to a reservoir at either of two limits. Each is where the host meets that pure element (face-centred cubic Cu; face-centred cubic Al) or, if that comes first, where the other element's vacancies cost nothing. Each method has its own limits, which are named as in r²SCAN. These are outer bounds, which ignore antisites, the host's other compounds and any that the guest would form. A relaxation volume is by how much the defect would swell the crystal at a fixed shape (which the bulk modulus also assumes), and directions are on the conventional cell's three axes.", "known_errors": "Against measurements, the main method's activation energies with equilibrium vacancies, taken at a pure element's chemical potential or midway between the two and not at these records' narrower limits, were 51% off on average (2.25 eV, and at worst 101% too high, for Mo in MoSi₂) for 10 cases in TiC, ZrC, NbC, NiAl, MoSi₂, TiSi₂, CoSi₂ and TiN, and 9 were too high. That misses our mark for the values. The other functionals erred alike. The cell's size and the search's limits explain a part. The rest, which wasn't tested, is probably that real samples are off stoichiometry, and diffuse by clusters of defects or along boundaries. So diffusion in a real film may be many decades faster. The barrier wasn't checked apart from the other terms. In tests, a final mesh 1.6 times as dense moved 9 barriers by 0.01 eV on average (0.4% of their size, and 0.03 eV at most), and 21 vacancies' formation energies by 0.03 eV on average (1.4% of their size, and 0.13 eV at most). Cells of twice the size moved 14 barriers by 0.09 eV on average (3.0% of their size, and 0.39 eV at most), and 12 vacancies' formation energies by 0.07 eV on average (2.3% of their size, and 0.29 eV at most). VASP in our DFT code's place moved 7 barriers by 0.01 eV on average (0.3% of their size, and 0.02 eV at most), and 4 vacancies' formation energies by 0.01 eV on average (0.3% of their size, and 0.02 eV at most). The search can miss a lower path or form. Of 53 routes that a test searched again, twice as hard and with other potentials, 4 ended with a saddle or a resting form over 0.1 eV lower, and 2 with one that much higher, by up to 23% of the barrier. Binding energies are less sure in proportion. The denser mesh moved 7 of them by 0.03 eV on average (9% of their size, and 0.06 eV at most), and the larger cells moved 10 by 0.04 eV (10%, and 0.14 eV at most).", "doubts": ["Some of these results are doubtful; see the notes after them."], "host": {"name": "CuAl₂", "structure": "the θ phase", "space_group": "I4/mcm (140)", "r²SCAN lattice constants, Å": [6.001, 6.001, 4.801], "r²SCAN bulk modulus, GPa": 114, "supercell": "96 sites, at least 12 Å from their images", "formation energy, eV per atom": {"r²SCAN": -0.16, "PBEsol": -0.17, "RPBE": -0.15, "optB86b-vdW": -0.16}, "r²SCAN mean Bader charges, e": {"Cu": -2.1, "Al": 1.06}, "r²SCAN chemical potentials, in eV from the pure elements'": {"Cu-rich": {"Cu": 0.0, "Al": -0.24}, "Al-rich": {"Cu": -0.48, "Al": 0.0}}}, "values": {"migration barrier, eV": {"r²SCAN": 0.77, "PBEsol": 0.75, "RPBE": 0.68, "optB86b-vdW": 0.67}, "vacancy's formation energy, eV": {"against pure Al": {"r²SCAN": 1.33, "PBEsol": 1.5, "RPBE": 1.3, "optB86b-vdW": 1.4}, "Cu-rich": {"r²SCAN": 1.09, "PBEsol": 1.24, "RPBE": 1.07, "optB86b-vdW": 1.16}, "Al-rich": {"r²SCAN": 1.33, "PBEsol": 1.5, "RPBE": 1.3, "optB86b-vdW": 1.4}}, "activation energy with equilibrium vacancies, eV": {"Cu-rich": {"r²SCAN": 1.55, "PBEsol": 1.71, "RPBE": 1.5, "optB86b-vdW": 1.57}, "Al-rich": {"r²SCAN": 1.79, "PBEsol": 1.98, "RPBE": 1.72, "optB86b-vdW": 1.81}}, "binding energy of the lowest pair, eV": {"r²SCAN": 0.31, "PBEsol": 0.27, "RPBE": 0.26, "optB86b-vdW": 0.26}, "activation energy at a fixed concentration of vacancies, eV": {"r²SCAN": 0.46, "PBEsol": 0.48, "RPBE": 0.42, "optB86b-vdW": 0.41}, "r²SCAN binding energy of a pair 5.51 Å apart, partly with the quicker settings, eV": -0.01, "the path's highest hop that moves the guest": {"in which": "the guest moves 2.64 Å", "its top over the lowest pair, eV": {"r²SCAN": 0.67, "PBEsol": 0.71, "RPBE": 0.57, "optB86b-vdW": 0.55}}, "directions": "That barrier is for travel along [0 0 1] or any equivalent. A vacancy that goes further than 5.6 Å from the guest wasn't tried, and might open more directions at that barrier.", "migration barrier within the (1 1 0) plane or any equivalent (an upper bound), eV": {"r²SCAN": 0.86, "PBEsol": 0.76, "RPBE": 0.76, "optB86b-vdW": 0.72}, "migration barrier in all three dimensions (an upper bound), eV": {"r²SCAN": 1.09, "PBEsol": 1.08, "RPBE": 0.92, "optB86b-vdW": 0.93}, "agreement": "r²SCAN, PBEsol, RPBE and optB86b-vdW put the migration barrier from 0.67 to 0.77 eV, a spread of 13% of r²SCAN's value."}, "rates": {"about": "Each is log₁₀ of a rate in s⁻¹, as ν exp(−E/kT) with that functional's energy. ν is 3.9 THz, the frequency in a sine-shaped well of the limiting hop's r²SCAN height, length and mass. That leaves out the entropy and the number of equivalent hops, which can add two or more decades, and an error of 0.1 eV is 0.75 decades at 400 °C.", "one pair's passages over the highest saddle": {"100 °C": {"r²SCAN": 2.1, "PBEsol": 2.5, "RPBE": 3.4, "optB86b-vdW": 3.6}, "400 °C": {"r²SCAN": 6.8, "PBEsol": 7.0, "RPBE": 7.5, "optB86b-vdW": 7.6}, "800 °C": {"r²SCAN": 9.0, "PBEsol": 9.1, "RPBE": 9.4, "optB86b-vdW": 9.5}}}, "the lowest form, in r²SCAN": {"form": "The guest is on a site of Al, 0.2 Å from its centre. Empty site: Al (2.7 Å from the guest).", "guest's nearest atoms' distances, Å": {"Cu": [2.58, 2.58, 2.69, 2.69], "Al": [2.77, 3.0, 3.0, 3.05, 3.22, 3.22, 3.27, 3.27, 3.29, 3.3]}, "guest's moment, μB": 0.0, "relaxation volume, Å³": 5.6, "atoms around the guest (x y z from it, Å)": "Cu 2.14 1.02 1.03; Cu -1.03 -2.14 1.03; Cu 2.08 0.98 -1.39; Cu -0.98 -2.08 -1.39; Al -1.96 1.95 -0.23; Al 0.05 1.93 2.30; Al -1.93 -0.05 2.30; Al 1.09 -1.10 -2.63; Al 3.02 -1.11 -0.19; Al 1.11 -3.02 -0.19; Al -0.01 1.92 -2.65; Al -1.92 0.01 -2.65; Al 1.15 3.08 -0.21; Al -3.08 -1.15 -0.21"}, "the highest saddle, in r²SCAN": {"on a hop in which": "an atom of Al moves 2.92 Å", "that atom's nearest atoms' distances, Å": {"Cu": [2.32, 2.37], "Al": [2.62, 2.64], "Sb": [2.92]}, "guest's nearest atoms' distances, Å": {"Cu": [2.63, 2.64, 2.65, 2.69], "Al": [2.75, 2.92, 3.01, 3.07, 3.1, 3.15, 3.18, 3.29, 3.4, 3.42]}, "guest's moment, μB": 0.0, "relaxation volume, Å³": 9.9, "atoms around the guest (x y z from it, Å)": "Cu 2.18 0.78 1.26; Cu 2.28 0.69 -1.14; Cu -0.90 -2.21 -1.16; Cu -0.89 -2.20 1.26; Al -1.96 1.93 0.04; Al 0.78 2.53 -1.23; Al 1.22 -1.31 -2.42; Al 1.21 -1.30 2.50; Al 0.07 1.80 2.52; Al -1.89 -0.15 2.52; Al -2.01 -0.30 -2.44; Al -3.02 -1.31 0.09; Al 3.13 -1.33 0.08; Al 1.18 -3.21 0.06"}, "path": {"about": "Energies here are r²SCAN's with the quicker settings, over form A, which is the lowest with the final ones. These hops can be repeated without end, and each round advances the guest by 2.4 Å along [0 0 1] on average.", "forms": {"A": {"energy, eV": 0.0, "form": "The guest is on a site of Al, 0.2 Å from its centre. Empty site: Al (2.7 Å from the guest)."}, "B": {"energy, eV": 0.06, "form": "The guest is on a site of Al, 0.24 Å from its centre. Empty site: Al (2.9 Å from the guest)."}, "C": {"energy, eV": 0.14, "form": "The guest is on a site of Al, 0.21 Å from its centre. Empty site: Al (3.0 Å from the guest)."}}, "hops": [{"from": "B", "to": "C", "in which": "an atom of Al moves 2.92 Å", "top, eV": 0.79}, {"from": "C", "to": "B", "in which": "an atom of Al moves 2.92 Å", "top, eV": 0.79}, {"from": "B", "to": "B", "in which": "the guest moves 2.64 Å", "top, eV": 0.62}]}, "notes_on_the_results": {"doubts": ["A host atom's hop limits the path, and atoms can take wrong sites well under its top. Cycles with two host atoms on wrong sites weren't tried, so the barrier is an upper bound."]}, "run_times": ["r²SCAN relaxation of the perfect supercell, in our DFT code (96 atoms): 31 s on 16 vCPUs (AMD EPYC).", "r²SCAN single points at the full cutoff, on the fine mesh with a search for lower electronic states, and on the coarse mesh, in our DFT code, 2 runs (95 to 96 atoms): 381 to 420 s each on 16 vCPUs (AMD EPYC).", "single points in PBEsol, RPBE, optB86b-vdW, in our DFT code, 2 runs (95 to 96 atoms): 53 to 61 s each on 8 vCPUs (AMD EPYC).", "relaxations of a reference crystal or molecule in each functional, in our DFT code, 8 runs (1 to 6 atoms): 5 to 119 s each on 8 vCPUs (AMD EPYC).", "a search for forms and paths with the learned potential PET-MAD-S 1.6, which only proposes structures (95 atoms): 458 s on 8 vCPUs (AMD EPYC).", "a stretch of the search for the lowest path, which is many r²SCAN relaxations and elastic bands, in our DFT code (95 atoms): 135 s on one H100.", "r²SCAN single points at the full cutoff, on the fine mesh with a search for lower electronic states, and on the coarse mesh, in our DFT code, 9 runs (95 to 96 atoms): 25 to 31 s each on one H100.", "single points in PBEsol, RPBE, optB86b-vdW, in our DFT code, 2 runs (95 to 96 atoms): 14 to 34 s each on one H100.", "a search for single sites' forms with the learned potential PET-MAD-S 1.6, which only proposes structures, 2 runs (95 to 96 atoms): 65 to 171 s each on 4 vCPUs (AMD EPYC, Intel Xeon).", "r²SCAN relaxations of one site, in our DFT code, 2 runs (95 to 96 atoms): 24 to 47 s each on 8 vCPUs (AMD EPYC)."]}